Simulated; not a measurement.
{"formula": "LaNiRhGaSn", "space_group": "P4/nmm", "property": "orbital make-up of the electronic states", "method": {"name": "r²SCAN, with Löwdin's projections of the states", "program": "our DFT code", "known_error": "In our tests on 61 crystals, our DFT code and VASP agreed within 0.05 eV on a centre and 1 point on a share nine times in ten, but another choice of orbitals often changes a share by 10 to 60% of itself, and typically moves a centre by 0.1 eV, or by 0.3 for an early metal's d and 0.7 for a metal's p."}, "notes": ["Our DFT code projects the states on free atoms' orbitals, made orthogonal by Löwdin's method, and our own script averages over energy, so counts and shares are approximate.", "A shell's centre is the mean energy of the middle 80% of its filled states, over all its element's atoms, and its marks are the means around their 10% and 90% points. Its count includes its share of the bonds, so a formally empty shell has one too.", "Energies are from the Fermi level, and states are counted down to −12 eV, or −17 for La 5d, Ga 4s, Ga 4p, Sn 5s and Sn 5p. A shell may have gaps between its marks, so its centre is a mean and needn't be a level. Weight in a distant band can pull a mark far out, and the centre too.", "Densities of states are of both spins, and are converged to about 5%, except beside narrow peaks and in dips. Those at the Fermi level are averaged over about 0.1 eV, so beside a steep edge they take in its tail.", "The rest of the states lies in shells that aren't named, such as most elements' outer s, or in no orbital, as between the atoms. Most metals' empty p shells aren't projected on, so their neighbours' counts and shares take in part of that weight.", "The d shell of La is wide enough to take in part of the neighbours' states, so its weight in the filled states and at the Fermi level can be too high.", "The f shell of La is empty in the free atom, so its count is mixed in from other states, and its weight in the filled states and at the Fermi level depends much on the projection.", "These states are calculated without spin–orbit coupling, which would split Sn 5p."], "structure": {"origin_choice": 2, "cell": {"a": 4.471, "c": 9.919}, "sites": [["La", "2c", 0.25, 0.25, 0.2437], ["Ni", "2a", 0.75, 0.25, 0], ["Rh", "2c", 0.25, 0.25, 0.6074], ["Ga", "2b", 0.75, 0.25, 0.5], ["Sn", "2c", 0.25, 0.25, 0.8745]], "relaxed_in": "r²SCAN", "starting_structure": "a calculated one from the Open Quantum Materials Database"}, "values": {"filled_shells": {"La 5d": {"electrons_per_atom": 2.1, "centre_eV": -2.44, "lower_mark_eV": -6.9, "upper_mark_eV": -0.2}, "La 4f": {"electrons_per_atom": 0.2, "centre_eV": -1.69, "lower_mark_eV": -4.4, "upper_mark_eV": -0.2}, "Ni 3d": {"electrons_per_atom": 8.9, "centre_eV": -1.66, "lower_mark_eV": -2.8, "upper_mark_eV": -0.7}, "Rh 4d": {"electrons_per_atom": 8.5, "centre_eV": -2.45, "lower_mark_eV": -4.1, "upper_mark_eV": -1.2}, "Ga 4s": {"electrons_per_atom": 1.2, "centre_eV": -6.76, "lower_mark_eV": -8.4, "upper_mark_eV": -2.9}, "Ga 4p": {"electrons_per_atom": 1.9, "centre_eV": -3.06, "lower_mark_eV": -6.3, "upper_mark_eV": -0.4}, "Sn 5s": {"electrons_per_atom": 1.4, "centre_eV": -7.82, "lower_mark_eV": -8.9, "upper_mark_eV": -4.7}, "Sn 5p": {"electrons_per_atom": 2.9, "centre_eV": -2.8, "lower_mark_eV": -4.4, "upper_mark_eV": -0.6}}, "states_at_the_fermi_level_per_eV_per_atom": 0.82, "mean_states_per_eV_per_atom_in_ranges_from_the_fermi_level": {"−1.5 to 0 eV": 0.93, "−0.3 to 0 eV": 0.8, "0 to 0.3 eV": 0.79, "0 to 1.5 eV": 0.52}, "shares_at_the_fermi_level_percent": {"La 5d": 24, "Ni 3d": 22, "Ga 4p": 16, "Rh 4d": 15, "Sn 5p": 14, "La 4f": 3, "Ga 4s": 1, "Sn 5s": 1, "the rest": 5}, "states_at_the_fermi_level_per_eV_per_atom_of_its_element": {"La 5d": 0.96, "La 4f": 0.1, "Ni 3d": 0.89, "Rh 4d": 0.61, "Ga 4s": 0.05, "Ga 4p": 0.64, "Sn 5s": 0.042, "Sn 5p": 0.59}}, "ground_state": {"method": "r²SCAN", "program": "our DFT code", "energy_above_hull_meV_per_atom": 51, "magnetic_order": "none"}, "notes_on_the_results": {"notes": ["Within 1.5 eV of the Fermi level the density of states, per eV and atom and averaged over about 0.1 eV, is highest (2.67) at the lower end of that range. Within 1.5 eV of the Fermi level it is lowest (0.33) at the upper end of that range."]}, "run_times": {"this_property": ["Our DFT code, r²SCAN single point with density of states (10 atoms, 256 k-points, 1,575-point k-mesh for the density of states): 25 s on 16 vCPUs (Intel Xeon)."]}}